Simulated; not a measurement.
{"formula": "Bi2(SO4)3", "space_group": "R-3c", "property": "electric field gradients and quadrupole couplings", "method": {"name": "r²SCAN", "program": "dft", "known_error": "In our tests on 74 crystals, 83 quadrupole couplings of various elements lay typically 10% from the measured ones, and within 25% four times in five, though small ones can be far off."}, "notes": ["The gradients are for atoms at rest. Vzz is the tensor's principal value of largest size. A coupling is the size of eQVzz/h, for the isotope's tabulated quadrupole moment Q (Stone, IAEA, INDC(NDS)-0833, 2021, and for Bi arXiv:2503.19488). A site's number counts its element's sites in the structure's order. The gradients are calculated with harder PAW data than usual, which can change the gradients at elements other than Bi by about a tenth.", "Spin–orbit coupling is left out, which can move the gradients at and beside Bi. In our tests it moved some heavy elements' by next to nothing, and Bi's in Bi₂Se₃ by over half.", "The remaining notes are on the crystal's structure and ground state.", "With spin–orbit coupling a gap in r²SCAN is usually too narrow, so it needn't be nearer the real one than the gap without."], "values": {"sites": {"Bi": {"Vzz_1e21_V_per_m2": 3.45, "asymmetry": 0.0, "Vzz_axis": "along c", "isotope": "209Bi", "quadrupole_coupling_size_MHz": 35.2, "highest_NQR_line_MHz": 5.87}, "S": {"Vzz_1e21_V_per_m2": 0.42, "asymmetry": 0.56, "isotope": "33S", "quadrupole_coupling_size_MHz": 0.709, "highest_NQR_line_MHz": 0.372}, "O1": {"Vzz_1e21_V_per_m2": 14.6, "asymmetry": 0.06, "isotope": "17O", "quadrupole_coupling_size_MHz": 9.06, "highest_NQR_line_MHz": 2.72}, "O2": {"Vzz_1e21_V_per_m2": 14.4, "asymmetry": 0.17, "isotope": "17O", "quadrupole_coupling_size_MHz": 8.94, "highest_NQR_line_MHz": 2.67}}}, "structure": {"cell": {"a": 9.343, "c": 23.494}, "sites": [["Bi", "12c", 0, 0, 0.1424], ["S", "18e", 0.3, 0, 0.25], ["O", "36f", -0.0016, 0.2104, 0.1982], ["O", "36f", 0.016, 0.2001, 0.9184]], "relaxed_in": "r²SCAN", "starting_structure": "a calculated one from the Alexandria database"}, "ground_state": {"method": "r²SCAN", "program": "dft", "energy_above_hull_meV_per_atom": 40, "magnetic_order": "none"}, "notes_on_the_results": {"notes": ["By Löwdin's projections, Bi's p orbital along the axis of Vzz holds 0.42 electrons, and the two across it 0.43 each on average. These counts move charge from anions to cations, so they compare only between sites with like neighbours, and to about 0.03 electron. In our tests an imbalance of under 0.2 electron followed the gradient poorly.", "The remaining notes are on the crystal's structure and ground state.", "The crystal lies 40 meV per atom above another structure of this formula, one from the Materials Project in space group C2/c.", "Without spin–orbit coupling, a wide gap in r²SCAN of an oxide of Bi is typically within about 10% of the measured edge of absorption."]}, "run_times": {"this_property": ["r²SCAN single point with electric field gradients (34 atoms, 4×4×4 k-mesh, 800 eV cutoff): 20 s on 16 vCPUs (AMD EPYC).", "r²SCAN single point (34 atoms, 4×4×4 k-mesh): 13 s on 16 vCPUs (AMD EPYC).", "Together these used 8.8 vCPU-minutes."]}}